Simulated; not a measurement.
{"formula": "K2Zn(H2P2O7)2·2H2O", "space_group": "P-1", "property": "point defect", "of": {"defect": "K vacancy"}, "method": {"name": "DD-RSH-CAM supercell at one k-point, with the atoms held where r²SCAN left them after a search in PBEsol, and corrected for its size", "program": "VASP 6.6.1, with our DFT code for the band gap and the permittivities, and pydefect 0.10.1 for the correction"}, "notes": ["Charges from +1 to −1 were calculated, in a supercell of 93 atoms whose images lie 9.6 Å apart. There, at one mean-value k-point, away from Γ, VASP relaxed five defect structures with PBEsol, and then, with r²SCAN, the best at each charge that the defect held. A relaxation stops, often at its first step in the second functional, once it is predicted to gain under 4 meV more in the first or 8 meV in the second, and that gain is counted. One that runs out of steps may have up to 50 meV left. The size correction (after Kumagai and Oba) uses a static permittivity of 5.1 to 6.6 by axis.", "In our tests on nine oxides of Zn, Cd or main-group metals, DD-RSH-CAM's gap was always wider than the measured one, by 0.7 eV on average. So this gap may be too wide, and levels may lie nearer one edge or both than is given.", "The remaining notes are on the crystal's structure and ground state.", "The gap in r²SCAN is typically 20 to 30% too narrow, by our tests."], "caution": "Some of these results are doubtful; see the notes after them.", "values": {"host_band_gap_eV": 10.39, "stable_charges": [0, -1], "further_charges_may_be_stable": true, "transition_levels": [{"charges": "0/-1", "above_valence_band_eV": 3.3, "below_conduction_band_eV": 7.1}]}, "structure": {"cell": {"a": 6.835, "b": 7.364, "c": 7.549, "alpha": 80.39, "beta": 72.46, "gamma": 82.96}, "sites": [["K", "2i", 0.3898, 0.7611, 0.2008], ["Zn", "1a", 0, 0, 0], ["H", "2i", 0.113, 0.3133, 0.7837], ["H", "2i", 0.1278, 0.1747, 0.642], ["H", "2i", 0.2508, 0.4529, 0.0315], ["H", "2i", 0.4477, 0.2259, 0.4266], ["P", "2i", 0.179, 0.2232, 0.2539], ["P", "2i", 0.2502, 0.6873, 0.7409], ["O", "2i", 0.0487, 0.2084, 0.7657], ["O", "2i", 0.0626, 0.7345, 0.6484], ["O", "2i", 0.2079, 0.1046, 0.1027], ["O", "2i", 0.2432, 0.8242, 0.8697], ["O", "2i", 0.2417, 0.488, 0.8317], ["O", "2i", 0.2661, 0.1433, 0.413], ["O", "2i", 0.2671, 0.4153, 0.1639], ["O", "2i", 0.4343, 0.7099, 0.5591]], "relaxed_in": "r²SCAN", "starting_structure": "a measured one from the Crystallography Open Database"}, "ground_state": {"method": "r²SCAN", "program": "our DFT code", "energy_above_hull_meV_per_atom": 0, "magnetic_order": "none"}, "notes_on_the_results": {"notes": ["VASP then ran DD-RSH-CAM on two of the defect's structures and on the perfect cell, with the atoms held. Those are the states that were stable in r²SCAN or might become so, and the hybrid hasn't tested any other charge. The valence-band top is the perfect cell's highest level, moved by r²SCAN's step from its k-point to the true top, and the gap of 10.4 eV is DD-RSH-CAM's by our DFT code. DD-RSH-CAM's share of exact exchange falls from 100% at short range to 43% at long range, which is the inverse of the crystal's electronic permittivity, and is half way between at 0.3 Å.", "As the Fermi level rises through the gap, the defect's charge goes from 0 to −1. (0/−1) lies 3.30 eV above the valence-band top and 7.10 eV below the conduction-band bottom. No positive state was found to be stable in the gap (but no starting structure put a second hole into the first one's distortion).", "Counting from the valence-band top, the study from r²SCAN's energies, in HSE06's gap of 7.1 eV, has (0/−1) at 2.07 eV. That puts (0/−1) 5.07 eV below HSE06's conduction-band bottom. That study's energy at a charge of 0 isn't plain r²SCAN's, whose self-interaction tends to spread a carrier. The trapped hole's energy is taken from its orbital, as calculated in the same structure without that carrier.", "At a charge of −1, its 9 nearest O (at first 2.77 to 3.36 Å away) move about 0.05 Å outwards, and its 3 nearest H (at first 2.99 to 3.34 Å away) move about 0.1 Å inwards. At a charge of 0, with one unpaired electron and 79% of the atoms' spin on one O, its 9 nearest O (at first 2.77 to 3.36 Å away) move by up to 0.1 Å outwards and 0.1 Å inwards, and its 3 nearest H (at first 2.99 to 3.34 Å away) move about 0.15 Å inwards.", "At a charge of 0, DD-RSH-CAM leaves a force of 2.5 eV/Å, net of any in the perfect cell, on an atom, so that state might gain up to some tenths of an eV by relaxing. With self-interaction taken out, the study in r²SCAN traps a hole 2.07 eV from the valence-band top, at a charge of 0. Methods can differ by half an eV or more on such a carrier, even on one structure."], "on_the_method": {"known_error": "This sort of defect wasn't checked systematically, but donors' levels deeper than 0.1 eV were 0.4 eV from measured ones on average, and anion vacancies' 0.2 eV."}}, "run_times": {"this_property": ["Our DFT code, r²SCAN DFPT permittivity and Born charges with their ground state (31 atoms, 36 k-points, further k-points of its own for the field's response): 23 s on 16 vCPUs (AMD EPYC).", "Our DFT code, RPA@r²SCAN dielectric matrix at one q-point with its ground state (31 atoms, 2 k-points, 1,486 empty bands, 150 eV screening cutoff): 43 s on 16 vCPUs (AMD EPYC).", "Our DFT code, DD-RSH-CAM single point (31 atoms, 3×3×3 k-mesh): 2.7 min on 16 vCPUs (AMD EPYC).", "Our DFT code, DD-RSH-CAM's screened stand-in single point with band energies (31 atoms, 3×3×3 k-mesh, bands at 1 k-point): 2.8 min on 16 vCPUs (AMD EPYC).", "Our DFT code, r²SCAN single point (31 atoms, 36 k-points): 9 s on 16 vCPUs (AMD EPYC).", "Our DFT code, HSE06 single point with band energies (31 atoms, 3×3×3 k-mesh, bands at 1 k-point): 2.9 min on 16 vCPUs (AMD EPYC).", "Our DFT code, r²SCAN single point with band energies (31 atoms, 60 k-points, bands at 4 k-points): 11 s on 16 vCPUs (AMD EPYC).", "Our DFT code, r²SCAN DFPT Γ-point phonons, permittivity and Born charges with their ground state (31 atoms, 36 k-points, further k-points of its own for the field's response): 97 s on 16 vCPUs (AMD EPYC).", "pydefect, finite-size charge corrections, 15 runs: 2 to 4 s each on 4 vCPUs (AMD EPYC), summing to 42 s.", "Its runs, timed or not, include those on the perfect crystal, and the semilocal search for the defect's structures."]}}